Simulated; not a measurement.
{"formula": "CuAl0.625Ga0.375Se2", "space_group": "I-42d", "property": "random alloy", "of": {"alloy": "CuAl1-xGaxSe2", "x": 0.375}, "method": {"name": "r²SCAN on a special quasirandom cell of 96 atoms, at 0 K and without the entropy of mixing; the gap is HSE06's without spin–orbit coupling, self-consistent on one k-point, plus what a dense mesh adds in the end members, and with degenerate band edges averaged", "program": "The DFT code, and icet 4.0 for the arrangement", "known_error": "In our tests on 14 alloys of tetrahedral semiconductors, the gap (with spin–orbit coupling, where that was calculated) was on average 0.2 eV narrower than the measured one (mostly at low temperature); outside the nitrides the bowing was on average 0.1 eV off, and usually too small; and six alloys' interaction parameters lay on average 0.03 eV from those fitted to phase diagrams, usually above."}, "notes": ["The gap with spin–orbit coupling is HSE06's, less the 0.02 eV that the coupling takes from the end members' gaps in r²SCAN, in proportion.", "The distances are means over each shared site's 4 nearest atoms.", "The formation energy is relative to fcc Cu, fcc Al, α-Ga and trigonal Se."], "structure": {"cell": {"a": 5.601, "c": 11.063}, "sites": [["Cu", "4a", 0, 0, 0], [{"Al": 0.625, "Ga": 0.375}, "4b", 0, 0, 0.5], ["Se", "8d", 0.2502, 0.25, 0.125]], "relaxed_in": "r²SCAN", "starting_structure": "one between the relaxed CuAlSe2 and CuGaSe2, both begun in the structure of CuAlSe2, which is a measured one from the Crystallography Open Database"}, "values": {"band_gap_eV": 1.86, "band_gap_with_spin_orbit_eV": 1.84, "gap_type": "direct", "valence_top_at": "Γ", "conduction_bottom_at": "Γ", "bowing_at_this_x_eV": 0.3, "end_members_gaps_in_this_structure_eV": {"CuAlSe2": 2.28, "CuGaSe2": 1.35}, "mixing_energy_meV_per_atom": 0.7, "interaction_parameter_eV_per_shared_site": 0.011, "formation_energy_eV_per_atom": -0.686, "density_g_per_cm3": 5.06, "volume_Å3_per_atom": 21.69, "volume_above_vegards_law_percent": 0.0, "mean_nearest_neighbour_distances_Å": {"Al–Se": 2.41, "Ga–Se": 2.43}}, "ground_state": {"method": "r²SCAN", "program": "dft", "energy_above_hull_meV_per_atom": 1}, "notes_on_the_results": {"notes": ["The structure is the supercell's average, in CuAlSe2's symmetry, and the atoms lie up to 0.03 Å from its sites. A learned potential took the relaxation's first steps, and DFT finished it."]}, "run_times": {"this_property": ["r²SCAN single point, 2 runs (8 atoms): 6 s (245 k-points) and 9 s (75 k-points, spin-polarised) on 4 vCPUs.", "r²SCAN relaxation (8 atoms, 75 k-points, 4 steps): 11 s on 4 vCPUs (Intel Xeon Platinum 8488C).", "r²SCAN single point with band energies, 2 runs (8 atoms, 75 k-points): 7 s (bands at 38 k-points) and 8 s (bands at 11 k-points) on 4 vCPUs.", "The learned potential PET-MAD, first guess at the structure, which DFT may not use (8 atoms): 14 s on 4 vCPUs (AMD EPYC).", "r²SCAN single point, 5 runs (8 atoms): from 12 s (75 k-points, spin-polarised) to 15 s (96 k-points) on 4 vCPUs (AMD EPYC), summing to 70 s.", "r²SCAN relaxation (8 atoms, 5×5×5 k-mesh, 5 steps): 17 s on 4 vCPUs (AMD EPYC).", "r²SCAN relaxation (96 atoms, 2×2×2 k-mesh, 4 steps): 2.1 min on 16 vCPUs (AMD EPYC).", "r²SCAN single point with band energies, 4 runs (8 atoms): from 9 s (147 k-points, bands at 3 k-points) to 25 s (147 k-points, bands at 90 k-points) on 4 vCPUs (AMD EPYC), summing to 52 s.", "r²SCAN single point with band energies (96 atoms, 1 k-point, bands at 1 k-point): 29 s on 16 vCPUs (AMD EPYC).", "The learned potential PET-MAD, relaxations of the shaken end members, with the choice of their supercell (96 atoms): 55 s on 4 vCPUs (AMD EPYC).", "HSE06 single point with band energies, 4 runs (8 atoms, bands at 2 k-points): from 17 s (12 k-points) to 24 s (5×5×5 k-mesh) on 16 vCPUs (AMD EPYC), summing to 87 s.", "icet and the learned potential PET-MAD, search for a special quasirandom structure, and its relaxation to start DFT from (96 atoms): 46 s on 4 vCPUs (AMD EPYC).", "r²SCAN+SOC single point with band energies, 2 runs (8 atoms, 12 k-points, bands at 2 k-points): 22 to 24 s each on 4 vCPUs (AMD EPYC).", "HSE06 single point with unfolded bands (96 atoms, 1 k-point, bands at 1 k-point): 17 min on 32 vCPUs (AMD EPYC).", "Together these used 10 vCPU-hours.", "Its runs, timed or not, include those on its pure end members."]}}